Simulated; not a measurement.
{"formula": "Co2FeAl", "space_group": "Fm-3m", "property": "surface energy and work function", "of": {"face": "(1 1 1)", "terminations": ["Al, with Co at 0.82 Å beneath it as cut", "Co, with Fe at 0.82 Å beneath it as cut"]}, "method": {"name": "r²SCAN on a slab", "program": "dft", "known_error": "In our r²SCAN tests on four faces of Fe and Ni, work functions were 0.25 to 1.0 eV too low, and Fe's mean surface energy matched measurement; other magnets' are untested."}, "notes": ["The slab was started in the crystal's magnetic order, and no other was tried at the face.", "The surface stress is rough: in our test on one face of a metal, it went from 0.8 to 1.9 N/m with the mesh and the thickness.", "The moments are sizes, for each element's outermost atoms, however deep those lie. Each is within a sphere whose radius is about 0.4 of its atom's shortest bond, so a change in that bond at the face changes the value by that alone.", "The cut breaks 28.8 Co–Al (2.45 Å), 21.6 Co–Co (2.83 Å), 21.6 Fe–Al (2.83 Å) and 14.4 Co–Fe (2.45 Å) bonds per nm², for the two new faces together.", "The slab's two sides differ, so its energy and stress are their means, and any pair of numbers is in the order of the terminations.", "The slab is bare and stoichiometric. A learned potential (PET-OMat) chose its cut and starting positions, from which r²SCAN relaxed it, with its middle held. A reconstruction may have been missed, and no other thickness was tried.", "The remaining notes are on the crystal's structure and ground state.", "r²SCAN can give a metal moments that are too large, or that the real one lacks, and can choose the wrong order."], "structure": {"cell": {"a": 5.659}, "sites": [["Co", "8c", 0.25, 0.25, 0.25], ["Fe", "4a", 0, 0, 0], ["Al", "4b", 0.5, 0.5, 0.5]], "relaxed_in": "r²SCAN", "starting_structure": "a calculated one from the Materials Project", "slab": {"atoms": 16, "thickness_A": 13.1, "surface_cell": {"a": 4.0, "b": 4.0, "gamma": 120.0}}}, "values": {"mean_surface_energy_J_per_m2": 2.98, "work_function_eV": [4.41, 3.97], "mean_tensile_surface_stress_averaged_over_directions_N_per_m": 1.7, "outer_atoms_move_out_from_slab_middle_A": [{"Al": -0.1}, {"Co": -0.07}], "moment_within_spheres_of_topmost_atoms_μB": [{"Co": 1.22, "Fe": 2.82}, {"Co": 1.89, "Fe": 2.95}], "their_moment_within_spheres_in_the_crystal_μB": [{"Co": 1.3, "Fe": 2.93}, {"Co": 1.3, "Fe": 2.93}]}, "ground_state": {"method": "r²SCAN", "program": "dft", "energy_above_hull_meV_per_atom": 0, "magnetic_order": "ferromagnetic"}, "notes_on_the_results": {"notes": ["Another cut of this face gives 2.9 J/m², as the mean of its two sides.", "Another cut of this face gives 3.08 J/m²."]}, "run_times": {"this_property": ["The learned potential PET-OMat, first guess at the structure, which DFT may not use (4 atoms): 10 s on 4 vCPUs (AMD EPYC).", "The learned potential PET-OMat, screening and relaxations of candidate slabs, 3 runs (at most 96 atoms): from 32 s (1 face) to 60 s (7 faces) on 16 vCPUs (AMD EPYC), summing to 2.1 min.", "r²SCAN relaxation in a fixed cell, 5 runs (spin-polarised, cell with vacuum): from 90 s (16 atoms, 81 k-points, 4 steps) to 8.3 min (32 atoms, 54 k-points, 6 steps) on 16 vCPUs (AMD EPYC), summing to 26 min.", "r²SCAN single point, 6 runs (spin-polarised): from 69 s (16 atoms, 196 k-points, cell with vacuum) to 15 min (32 atoms, 112 k-points, cell with vacuum) on 16 vCPUs, summing to 25 min.", "r²SCAN single point, 3 runs (4 atoms, spin-polarised): from 62 s (4,508 k-points) to 2.2 min (4,620 k-points) on 4 vCPUs (AMD EPYC), summing to 4.3 min.", "r²SCAN relaxation in a fixed cell, with its SCF unconverged (16 atoms, 81 k-points, spin-polarised, cell with vacuum): 91 s on 16 vCPUs (AMD EPYC).", "Together these used 15 vCPU-hours.", "These runs were for 5 cuts of its faces together."]}}